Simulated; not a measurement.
{"formula": "Ba6Bi3Sb", "space_group": "P2_1/c", "property": "refractive index and optical absorption", "method": {"name": "r²SCAN with spin–orbit coupling, by independent particles, with the shift that would give HSE06's gap without the coupling, and without excitons, local fields or phonons", "program": "dft", "known_error": "In our tests it missed 15 measured gaps of compounds of Tl, Pb or Bi by 0.4 eV on average, mostly too low, and eight refractive indices were 4% too high."}, "notes": ["Each transition is smeared by 0.1 eV, which limits how well an onset is placed.", "The remaining notes are on the crystal's structure and ground state.", "The ground state's two gaps alone don't show whether spin–orbit coupling has inverted the bands.", "Without spin–orbit coupling, the gap in r²SCAN+rVV10 of a compound of Pb, Bi or Po can be far wider than the real one, as it is in PbTe and Bi₂Te₃.", "With spin–orbit coupling a gap in r²SCAN+rVV10 is usually too narrow, unless the bands are inverted, so it needn't be nearer the real one than the gap without."], "values": {"refractive_index_at_long_wavelengths": 3.06, "electronic_permittivity": 9.36, "refractive_index_at_589_nm": 3.32, "refractive_index_at_589_nm_by_polarisation": {"along b": 3.27, "at 11° from a": 3.23, "at 47° from c": 3.46}, "birefringence_at_long_wavelengths": 0.094, "birefringence_at_589_nm": 0.23, "abbe_number": null, "onset_of_direct_absorption_at_1_per_μm_eV": 1.01, "onset_above_band_gap_eV": 0.25, "onset_of_direct_absorption_at_10_per_μm_eV": 1.51, "direct_absorption_at_589_nm_per_μm": 30, "efficiency_of_an_ideal_solar_cell_0.5_μm_thick_by_direct_absorption_percent": 22.5}, "structure": {"cell": {"a": 8.68, "b": 9.332, "c": 14.899, "beta": 125.49}, "sites": [["Ba", "4e", 0.1108, 0.1832, 0.4275], ["Ba", "4e", 0.2457, 0.6869, 0.4255], ["Ba", "4e", 0.4102, 0.0845, 0.2517], ["Bi", "2a", 0, 0, 0], ["Bi", "4e", 0.2209, 0.0826, 0.7493], ["Sb", "2d", 0.5, 0, 0.5]], "relaxed_in": "r²SCAN+rVV10", "starting_structure": "a calculated one from the Alexandria database"}, "ground_state": {"method": "r²SCAN+rVV10", "program": "dft", "energy_above_hull_meV_per_atom": 89, "magnetic_order": "none"}, "notes_on_the_results": {"notes": ["Every transition is moved up by 0.11 eV, which without the coupling would make the least direct gap 1.04 eV, as in HSE06. The coupling narrows r²SCAN's least direct gap by 0.27 eV, to 0.65 eV, which the shift makes 0.76 eV. It narrows r²SCAN's band gap by 0.27 eV, and the same change turns the 1.04 eV in HSE06 into 0.76 eV.", "Some polarisation reaches 1 per μm at 0.77 eV, and at 1.06 eV all of them do, a spread of 0.29 eV. The first polarisation lies at 13° from c and the last along b, 90° apart. In between, the strongest absorption falls back to 0.75 per μm, at 0.89 eV.", "Up to 8 eV, the mean ε₂, smoothed by 0.1 eV, has a peak of 10 at 2.6 eV.", "Light of 589 nm lies above the direct gap, so the index there is the real part of a complex one, which we haven't tested and which can change fast with the wavelength. The mean index doesn't rise from 656 nm to 486, where it is 3.51 and 2.97, so it has no Abbe number.", "Sunlight (AM1.5G) offers 56.8 mA/cm² above the band gap of 0.76 eV, of which a film 500 nm thick on a mirror, with no reflection at its front, absorbs 51.0. With only the radiative loss of a perfect absorber with that gap, a film's efficiency would be 22.5%.", "Without the coupling, by the same functional and shift, absorption would reach 1 per μm at 1.26 eV, which is 0.22 eV above its band gap of 1.04 eV; the spread between polarisations would be 0.16 eV; at 589 nm the absorption would be 28 per μm and the index 3.69; a film's efficiency would be 27.7%."]}, "run_times": {"this_property": ["r²SCAN single point (20 atoms, 12 k-points): 20 s on 4 vCPUs (AMD EPYC).", "r²SCAN single point (20 atoms, 48 k-points): 18 s on 16 vCPUs (AMD EPYC).", "r²SCAN single point with band energies, 2 runs (20 atoms, 24 k-points): 16 s (bands at 10 k-points) and 43 s (bands at 69 k-points) on 16 vCPUs (AMD EPYC).", "HSE06 single point with band energies (20 atoms, 8 k-points, bands at 4 k-points): 40 s on 32 vCPUs (AMD EPYC).", "r²SCAN+SOC single point with band energies (20 atoms, 3×3×3 k-mesh, with a search for the band edges over many further k-points): 68 s on 16 vCPUs (AMD EPYC).", "r²SCAN+SOC ground state and band symmetries (20 atoms, 32 k-points): 9.2 min on 16 vCPUs (AMD EPYC).", "r²SCAN+SOC single point with independent-particle optics (20 atoms, 18 k-points, 144-point k-mesh for the optics, 678 bands): 12 min on 16 vCPUs (AMD EPYC).", "r²SCAN single point with independent-particle optics, 2 runs (20 atoms, 339 bands): 72 s (36 k-points, 18-point k-mesh for the optics, k·p interpolation between the k-points) and 3.2 min (18 k-points, 144-point k-mesh for the optics) on 16 vCPUs (AMD EPYC).", "Together these used 7.9 vCPU-hours."]}}